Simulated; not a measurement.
{"property": "core-level binding energies and their shifts (XPS)", "surface": "bare Rh(111)", "species": "HNMe2 (dimethylamine), adsorbed whole. Its N is bonded to 1 Rh of the surface.", "structure_from": "r²SCAN+rVV10 in our DFT code relaxed it, after a search with a learned potential. It's the lowest structure found in which the adsorbate stays whole, and its reactions, which may lead lower, weren't searched for. In that functional it lies at -1.61 eV from the clean slab and the free adsorbate.", "series": ["Core levels after adsorption of ammonia and the methylamines on bare Rh(111), changing the number of methyl groups", "Core levels after adsorption of the secondary amines on bare Rh(111), changing the alkyl groups", "Core levels after adsorption of HNMe2 on the close-packed faces of bare metals, changing the metal"], "slab": "The slab was cut from the bulk crystal, with 4 atomic layers. The lowest 2 are held at the bulk's places. Here its cell has 64 Rh, 2 C, N and 7 H in all, on 0.99 nm², which makes 1.01 of the added species per nm².", "definition": "A binding energy is the energy that takes one electron out of that atom's core shell, with the other electrons relaxed and the nuclei held, as in the main line of an X-ray photoelectron spectrum (XPS). It counts from the Fermi level. For a shift from a gas, the clean face's work function is added. A shift is this line less the other, so that a positive one is a higher binding energy. Its initial-state part is the change in the depth of the shell's Kohn–Sham level without a hole, and its final-state part is the rest, which is negative where the hole is better screened. Satellites, multiplets and vibrations are left out.", "method": "Plane-wave PAW DFT in VASP 6.6.1, in r²SCAN, RPBE and PBEsol, all on that one structure, with a cutoff of 450 eV, real-space projectors, Gaussian smearing of 0.15 eV, a Γ-centred 3×3 mesh, and the Coulomb kernel cut off across the vacuum. The PAW files are Rh, C, N_GW and H. Each energy is the difference of two self-consistent total energies, with and without the hole (ΔSCF). The hole is spherical and has no spin, and the rest of the core is frozen. The runs have no spin. The electron goes to the Fermi level. Our own classical correction, for a charge and its mirror image with the calculated dipole, takes out the repulsion of the hole's periodic images. Charges are Bader's, from critic2, and count the hole's own. They're only a rough guide to a shift, since a hole makes its atom's basin swell, and the border between two atoms of one element moves easily. So a species' gain of Bader electrons overstates what the hole draws from the slab, most of all where its atom is bonded to the surface. A bond here is a distance within about 0.4 Å of the sum of two covalent radii.", "scale": "The calculation gives only differences, so each functional is made to match one measured line of each element, which no shift depends on: N 1s at 405.52 eV in NH3 gas (as given by Jana and Herbert, 2023); C 1s at 290.84 eV in CH4 gas (as given by Wang and Chong, 2025); Rh 3d5/2 at 307.2 eV from the Fermi level in rhodium (as given by the X-Ray Data Booklet).", "known_errors": "Our lab check was on faces of metals, clean and with atoms or small molecules. r²SCAN missed 19 measured shifts of the substrate's own top atoms by 0.07 eV on average, or 20% of their mean size (RPBE by 0.06 eV and PBEsol by 0.06 eV), and by 0.1 at most, and had the right sign in 15 of the 15 of 0.2 eV or more. It missed 34 binding energies by 0.20 eV on average, or 0.05% (RPBE by 0.26 eV and PBEsol by 0.27 eV), and by 0.7 at most. In a change of those from one species or surface to another it missed by 0.29 eV, or 23% of the changes' mean size. That met our own marks. It had no case like this one, with such a species on this sort of substrate, so these values' errors may be larger. On the molecules by which we chose the PAW files, r²SCAN's shifts differed on average from those of all-electron PySCF, whose whole core relaxes, by 0.04 eV for N (1%; 8 molecules; 0.02 eV in the final-state part alone) and 0.05 eV for C (1%; 10 molecules; 0.03 eV in the final-state part alone). No all-electron calculation has tested the frozen core of Rh. In tests on Al, Cu or Ru, a line moved by 0.02 eV on average and 0.07 at most with the holes twice as far apart, at the same coverage (6 holes, in PBEsol); by 0.01 eV on average and 0.02 at most with a finer k-mesh (6 holes, in PBEsol); by 0.04 eV on average and 0.14 at most with a cutoff of 600 eV and exact projectors (6 holes, in r²SCAN). At the top of a tall species the holes' distance moved one by 0.11 eV. No thicker slab of a metal was tested. No shift of a surface species from a free molecule was checked against measurements, and such a one also has the error of the face's vacuum level. The lines are for this coverage, and include the field of the species in the other cells. In three PBEsol tests outside metals, a quarter of the coverage moved a line by 0.14 to 0.37 eV, or 14 to 27% of the species' change to the vacuum level. A line also depends on its structure: bonds 0.02 Å shorter moved one molecule's Hf 4f by 0.22 eV.", "substrate": {"about": "Its own lines are of a hole in a supercell of 64 atoms of the bulk crystal, at the slab's calculated lattice. The scales' crystals have lattices of their own, so even a pure metal's line can differ a little from the one that sets its scale.", "binding_energy_eV": {"Rh 3d5/2": {"r²SCAN": 307.22, "RPBE": 307.22, "PBEsol": 307.22}}, "clean_face's_work_function_eV": {"r²SCAN": 5.14, "RPBE": 4.97, "PBEsol": 5.29}, "work_function_with_the_species_in_r²SCAN_eV": 4.02}, "lines": [{"line": "N 1s", "atom": "N1", "which_is": "N in HNMe2, bonded to H and 2 C, and to Rh of the surface", "atoms_like_it_with_itself": 1, "bond_lengths_ang": {"H": [1.02], "C": [1.47, 1.47], "surface Rh": [2.15]}, "height_over_the_clean_face's_outermost_heavy_atom_ang": 2.3, "binding_energy_eV": {"r²SCAN": 399.92, "RPBE": 399.93, "PBEsol": 399.92}, "shifts": [{"from": "free HNMe2's N bonded to H and 2 C", "eV": {"r²SCAN": 0.19, "RPBE": 0.06, "PBEsol": 0.24}, "initial-state_part_in_r²SCAN_eV": 3.31, "final-state_part_in_r²SCAN_eV": -3.12}], "in_r²SCAN": {"bader_charge_without_and_with_the_hole_e": [-1.12, -1.19], "species'_gain_of_bader_electrons_with_the_hole": 0.46, "correction_for_the_hole's_images_already_included_eV": -0.04}}, {"line": "C 1s", "atom": "C2", "which_is": "C in HNMe2, bonded to 3 H and N", "atoms_like_it_with_itself": 2, "bond_lengths_ang": {"H": [1.09, 1.09, 1.1], "N": [1.47]}, "height_over_the_clean_face's_outermost_heavy_atom_ang": 2.9, "binding_energy_eV": {"r²SCAN": 285.58, "RPBE": 285.54, "PBEsol": 285.4}, "shifts": [{"from": "free HNMe2's C bonded to 3 H and N", "eV": {"r²SCAN": -0.68, "RPBE": -0.84, "PBEsol": -0.72}, "initial-state_part_in_r²SCAN_eV": 1.83, "final-state_part_in_r²SCAN_eV": -2.51}], "in_r²SCAN": {"bader_charge_without_and_with_the_hole_e": [0.31, -0.8], "species'_gain_of_bader_electrons_with_the_hole": 0.4, "correction_for_the_hole's_images_already_included_eV": -0.07}}, {"line": "Rh 3d5/2", "atom": "Rh3", "which_is": "surface Rh bonded to 9 Rh, and to N of the species", "atoms_like_it_with_itself": 1, "bond_lengths_ang": {"Rh": "2.69 to 2.74", "species N": [2.15]}, "height_over_the_clean_face's_outermost_heavy_atom_ang": 0.1, "binding_energy_eV": {"r²SCAN": 307.18, "RPBE": 307.13, "PBEsol": 307.14}, "shifts": [{"from": "the substrate's own line", "eV": {"r²SCAN": -0.04, "RPBE": -0.09, "PBEsol": -0.08}, "initial-state_part_in_r²SCAN_eV": -0.21, "final-state_part_in_r²SCAN_eV": 0.17}], "in_r²SCAN": {"bader_charge_without_and_with_the_hole_e": [0.11, -0.02], "correction_for_the_hole's_images_already_included_eV": 0.0}}], "agreement_of_the_functionals": {"shifts_whose_sign_they_agree_on": 1, "shifts_whose_sign_they_disagree_on": 0, "other_shifts_within_0.1_eV_of_zero_in_one_or_more": 2, "their_mean_span": "0.13 eV, or 43% of the shifts' mean size"}, "clean_face's_top_atoms'_binding_energies_in_r²SCAN_eV": ["Rh bonded to 9 Rh, 0.0 Å deep: 306.79", "Rh bonded to 12 Rh, 2.2 Å deep: 307.41"], "structure": {"about": "In Å, with z along the outward normal. The atoms with lines are numbered, and the rest of the species and the slab's nearest atoms follow.", "cell_ang": [[10.714, 0.0, 0.0], [-5.357, 9.279, 0.0], [0.0, 0.0, 21.0]], "atoms": ["N1 0.00 0.00 0.00", "C2 -0.15 -1.31 0.65", "Rh3 0.10 -0.06 -2.15", "C 1.07 0.78 0.65", "H 1.09 1.79 0.23", "H 0.89 0.84 1.73", "H 2.03 0.30 0.46", "H -0.88 0.51 0.11", "H -1.01 -1.84 0.23", "H -0.28 -1.19 1.73", "H 0.75 -1.91 0.46", "Rh 1.44 2.28 -2.30", "Rh -1.25 -2.38 -2.30", "Rh 1.45 -2.39 -2.29", "Rh 2.79 -0.06 -2.29", "Rh -1.25 2.28 -2.29", "Rh -2.60 -0.05 -2.29", "Rh -1.23 0.71 -4.42", "Rh 0.10 -1.59 -4.42", "Rh 1.43 0.71 -4.42"]}, "run_times": ["the ground state of a slab in VASP, in PBEsol and then RPBE and then r²SCAN (74 atoms): 1,773 s on 16 vCPUs (AMD EPYC).", "a core hole of a slab in VASP, in PBEsol and then RPBE and then r²SCAN, 3 runs (74 atoms): 1,477 to 2,117 s each on 16 vCPUs (AMD EPYC)."]}